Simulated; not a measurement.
{"formula": "Ta6Mo5Mn", "space_group": "Immm", "property": "altermagnetism and spin splitting", "method": {"name": "r²SCAN", "program": "dft", "known_error": "Its classing of a given order agreed with a second analysis for all 137 antiferromagnets in our tests, so it is as sure as the calculated order and structure."}, "notes": ["In the calculated order, spins are opposed in all of the Mn–Mn pairs at 4.53 Å and in none at 6.42 Å. The real crystal's pattern can be another.", "The values leave out spin–orbit coupling.", "The remaining notes are on the crystal's structure and ground state.", "r²SCAN can give a metal moments that are too large, or that the real one lacks, and can choose the wrong order."], "values": {"is_altermagnet": false, "largest_spin_moment_within_a_sphere_μB": 2.95}, "structure": {"cell": {"a": 4.527, "b": 6.416, "c": 13.613}, "sites": [["Ta", "4g", 0, 0.2459, 0], ["Ta", "8l", 0, 0.252, 0.3323], ["Mo", "2b", 0, 0.5, 0.5], ["Mo", "4i", 0, 0, 0.1673], ["Mo", "4j", 0.5, 0, 0.3375], ["Mn", "2c", 0.5, 0.5, 0]], "relaxed_in": "r²SCAN", "starting_structure": "a calculated one from the Alexandria database"}, "ground_state": {"method": "r²SCAN", "program": "dft", "energy_above_hull_meV_per_atom": 25, "magnetic_order": "antiferromagnetic"}, "notes_on_the_results": {"notes": ["It isn't an altermagnet, since a translation takes one spin's atoms to the other's, which makes the two spins' bands the same at every k-point. None of the orders that were searched is one."]}}